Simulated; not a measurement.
{"formula": "C11H10AgF3N6O3S", "space_group": "P-1", "property": "Bader charges", "method": {"name": "r²SCAN+rVV10, with Bader's analysis of the density", "program": "our DFT code", "known_error": "In our tests on over 100 crystals, our DFT code's and VASP's mean charges of an element differed by 0.01 e in the median, and by about 0.3 e at most, in perchlorates, where our DFT code's match a calculation with all the electrons."}, "notes": ["Sites are numbered by element in the order of the structure's list, and are given only where an element's atoms differ by 0.05 e or more.", "A Bader charge is not an oxidation state: in a salt it's usually smaller, and in an alloy it also counts how the atoms share the space.", "Our own script averages the atoms' charges, and gives any maximum of the density on a bond between two like atoms of a non-metal or metalloid to those atoms.", "The remaining notes are on the crystal's structure and ground state.", "r²SCAN+rVV10 puts Cu's and Ag's filled d levels too high, so such a compound's gap is typically 0.6 to 1.1 eV too narrow, and can close."], "structure": {"cell": {"a": 8.641, "b": 9.247, "c": 10.192, "alpha": 71.39, "beta": 67.25, "gamma": 81.55}, "sites": [["Ag", "2i", 0.0552, 0.3624, 0.4623], ["C", "2i", 0.1436, 0.684, 0.0213], ["C", "2i", 0.1405, 0.3483, 0.7843], ["C", "2i", 0.2017, 0.0214, 0.2078], ["C", "2i", 0.2577, 0.0662, 0.5936], ["C", "2i", 0.2851, 0.6098, 0.1716], ["C", "2i", 0.3045, 0.6666, 0.0213], ["C", "2i", 0.3029, 0.1046, 0.7779], ["C", "2i", 0.3299, 0.6682, 0.4909], ["C", "2i", 0.3387, 0.0035, 0.6955], ["C", "2i", 0.3449, 0.5459, 0.7094], ["C", "2i", 0.4153, 0.6637, 0.5844], ["O", "2i", 0.0554, 0.2856, 0.2157], ["O", "2i", 0.3188, 0.2741, 0.008], ["O", "2i", 0.322, 0.2326, 0.2568], ["N", "2i", 0.0391, 0.6381, 0.1656], ["N", "2i", 0.124, 0.5929, 0.2596], ["N", "2i", 0.1783, 0.1979, 0.6103], ["N", "2i", 0.2064, 0.2193, 0.7245], ["N", "2i", 0.2149, 0.5605, 0.5525], ["N", "2i", 0.2256, 0.4874, 0.6868], ["H", "2i", 0.0947, 0.7233, 0.9325], ["H", "2i", 0.1737, 0.3218, 0.8827], ["H", "2i", 0.2537, 0.0237, 0.508], ["H", "2i", 0.3374, 0.106, 0.8684], ["H", "2i", 0.3454, 0.7448, 0.382], ["H", "2i", 0.3664, 0.4986, 0.8125], ["H", "2i", 0.3796, 0.579, 0.2211], ["H", "2i", 0.4203, 0.6915, 0.927], ["H", "2i", 0.4138, 0.8999, 0.7078], ["H", "2i", 0.5154, 0.7345, 0.564], ["S", "2i", 0.2273, 0.2272, 0.1678], ["F", "2i", 0.1069, -0.0026, 0.1396], ["F", "2i", 0.1282, 0.9574, 0.3542], ["F", "2i", 0.351, 0.9503, 0.1605]], "relaxed_in": "r²SCAN+rVV10", "starting_structure": "a measured one from the Crystallography Open Database"}, "values": {"mean_charges_e": {"Ag": 0.69, "C": 0.5, "O": -1.4, "N": -0.8, "H": 0.13, "S": 3.51, "F": -0.68}, "charges_of_unlike_sites_e": {"C1": 0.36, "C2": 1.13, "C3": 1.79, "C4": 0.5, "C5": 0.51, "C6": 0.0, "C7": 0.37, "C8": 0.49, "C9": 0.0, "C10": 0.37, "C11": 0.0, "N1": -0.86, "N2": -0.75, "N3": -0.74, "N4": -0.85, "N5": -0.74, "N6": -0.86, "H1": 0.16, "H2": 0.19, "H3": 0.12, "H4": 0.15, "H5": 0.1, "H6": 0.15, "H7": 0.09, "H8": 0.13, "H9": 0.11, "H10": 0.11}, "mean_basin_volumes_Å3": {"Ag": 19.3, "C": 10.1, "O": 17.5, "N": 10.7, "H": 5.6, "S": 4.8, "F": 15.2}}, "ground_state": {"method": "r²SCAN+rVV10", "program": "our DFT code", "energy_above_hull_meV_per_atom": 347, "magnetic_order": "none"}, "notes_on_the_results": {"notes": ["The remaining notes are on the crystal's structure and ground state.", "Its volume ends 5% smaller than in the measured structure from which it began. The calculation leaves out thermal and zero-point expansion."]}, "run_times": {"this_property": ["Our DFT code, r²SCAN+rVV10 single point with Bader charges (70 atoms, 64 k-points): 73 s on 16 vCPUs (Intel Xeon)."]}}